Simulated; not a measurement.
{"formula": "FePtCu2", "space_group": "Pmm2", "property": "magnetic ground state among collinear orders", "method": {"name": "r²SCAN", "program": "dft", "known_error": "On metals of V to Ni other than oxides and halides in our tests, it told rightly whether a magnet has a net moment or is an antiferromagnet in 82 of 96, made strong magnets' net moments 14% too large on average, and gave moments to 13 of 22 that have no magnetic order. Its competing phases and elements may have used any of our builds. Put on one zero, their energies agreed within 0.13 meV per atom in nine of ten, but about one magnetic run in fifty ended in another state."}, "notes": ["The moments are spins alone, and a site's is that within a sphere whose radius is about 0.4 of its atom's shortest bond.", "A label such as Cu2 counts that element's sites, in the structure's order.", "The values with spin–orbit coupling rest on a further run, with no atom moved and the spins started along c. All the others leave it out.", "r²SCAN puts the magnetic metals Cr, Fe and Co too low in energy beside many of their compounds, so one that has been made can seem unstable, most of all where that element is among its competing phases.", "Plain r²SCAN's moments in the antiferromagnetic metals that we tested were about right where the measured ones are large, but 1 to 2 μB too high where those are about 2 μB or less. Plain r²SCAN also gives moments, small or large, to many metals that have no magnetic order."], "caution": "Some of these results are doubtful; see the notes after them.", "values": {"magnetic_order": "antiferromagnetic", "kind_of_order_is_decided_in_this_method": false, "net_moment_μB_per_formula_unit": 0.0, "site_moments_μB": {"Fe": [3.22, -3.22], "Pt": [0.27, -0.27], "Cu2": [0.05, -0.05]}, "with_spin_orbit": {"sizes_of_spin_moments_μB": {"Fe": 3.22, "Pt": 0.27}}, "without_it_on_the_same_k_points": {"sizes_of_spin_moments_μB": {"Fe": 3.22, "Pt": 0.27}}, "list_of_orders": [{"order": "the ground state's order (spins opposed in none of the Fe–Fe pairs at 2.67 Å, none at 3.65 Å and all at 5.25 Å)", "energy_meV_per_magnetic_atom": -7.5}, {"order": "spins opposed in none of the Fe–Fe pairs at 2.67 Å, none at 3.65 Å and half at 5.25 Å", "energy_meV_per_magnetic_atom": -1.0}, {"order": "parallel spins", "energy_meV_per_magnetic_atom": 0}, {"order": "spins opposed in none of the Fe–Fe pairs at 2.67 Å, half at 3.65 Å and all at 5.25 Å", "energy_meV_per_magnetic_atom": 47}, {"order": "spins opposed in all of the Fe–Fe pairs at 2.67 Å, all at 3.65 Å and none at 5.25 Å", "energy_meV_per_magnetic_atom": 132}]}, "structure": {"cell": {"a": 2.678, "b": 3.64, "c": 5.256}, "sites": [["Fe", "1a", 0, 0, 0], ["Pt", "1d", 0.5, 0.5, 0.2474], ["Cu", "1a", 0, 0, 0.5187], ["Cu", "1d", 0.5, 0.5, 0.745]], "relaxed_in": "r²SCAN", "starting_structure": "a calculated one from the Alexandria database"}, "ground_state": {"method": "r²SCAN", "program": "dft", "energy_above_hull_meV_per_atom": 70}, "notes_on_the_results": {"notes": ["By their coarse meshes of k-points, the list's energies can be several meV off.", "The magnetic order is undecided, since the lowest states are too close to rank with confidence. One of them has a net moment of 3.6 μB per formula unit, and the values are for another. Spins are parallel out to 4.52 Å, and opposed in all of the Fe–Fe pairs at 5.26 Å and in none at 5.36 Å. The spins form alternating (001) layers, 5.3 Å apart.", "This is the lowest state found from 13 collinear starts. The list's distances and energies, per Fe, are from rougher runs with fewer k-points, on the structure relaxed from parallel spins. With the two compared states relaxed and with the full k-points, this state lies 2.5 meV per Fe below parallel spins. The list leaves out further states, from +53 up."]}}